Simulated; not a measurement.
{"formula": "Mn2Nb3VO12", "space_group": "Pc", "property": "electric field gradients and quadrupole couplings", "method": {"name": "r²SCAN+U (U = 1.7 eV on Mn and 1 eV on V)", "program": "dft", "known_error": "In our tests on 74 crystals, none a known magnet or with a U, 83 quadrupole couplings lay typically 10% from the measured ones, but small ones can be far off, and in four salts with nearly degenerate d orbitals Fe's Mössbauer splittings were mostly 1.6 to 3 times too large."}, "notes": ["The gradients are for atoms at rest. Vzz is the tensor's principal value of largest size. A coupling is the size of eQVzz/h, for the isotope's tabulated quadrupole moment Q (Stone, IAEA, INDC(NDS)-0833, 2021). A site's number counts its element's sites in the structure's order.", "The gradients are those of the magnetic state, whose order, uneven filling of the orbitals or slight distortion can give a site a gradient or an asymmetry that the structure's symmetry forbids. Where it makes a site's atoms differ, the largest is given. An NQR line leaves out the hyperfine field of that order, which would split it.", "The remaining notes are on the crystal's structure and ground state.", "In our tests on oxides of divalent Mn or Ni, the gap in r²SCAN with a U was mostly too narrow, by up to 1.8 eV.", "r²SCAN+U can choose the wrong magnetic order, or give one to a crystal that really has none."], "caution": "Some of these results are doubtful; see the notes after them.", "structure": {"cell": {"a": 5.011, "b": 14.291, "c": 5.754, "beta": 90.25}, "sites": [["Mn", "2a", 0, 0.2442, 0], ["Mn", "2a", 0.4949, 0.2437, 0.6364], ["Nb", "2a", 0.0051, 0.4104, 0.5025], ["Nb", "2a", 0.4891, 0.0834, 0.1425], ["Nb", "2a", 0.5058, 0.41, 0.1309], ["V", "2a", 0.9855, 0.0877, 0.5018], ["O", "2a", 0.1466, -0.0003, 0.1713], ["O", "2a", 0.1542, 0.3284, 0.703], ["O", "2a", 0.1849, 0.3464, 0.2186], ["O", "2a", 0.2844, 0.1472, 0.4174], ["O", "2a", 0.3314, 0.4948, 0.442], ["O", "2a", 0.3498, 0.1663, 0.9356], ["O", "2a", 0.6563, 0.3283, 0.9308], ["O", "2a", 0.6608, 0.0093, 0.4513], ["O", "2a", 0.6838, 0.3458, 0.4175], ["O", "2a", 0.8067, 0.1495, 0.2257], ["O", "2a", 0.8315, 0.4943, 0.1925], ["O", "2a", 0.851, 0.1611, 0.6928]], "relaxed_in": "r²SCAN+U (U = 1.7 eV on Mn and 1 eV on V)", "starting_structure": "a calculated one from the Open Quantum Materials Database"}, "values": {"sites": {"Mn1": {"Vzz_1e21_V_per_m2": 2.33, "asymmetry": 0.35, "isotope": "55Mn", "quadrupole_coupling_size_MHz": 18.6, "highest_NQR_line_MHz": 5.46}, "Mn2": {"Vzz_1e21_V_per_m2": -1.18, "asymmetry": 0.81, "isotope": "55Mn", "quadrupole_coupling_size_MHz": 9.39, "highest_NQR_line_MHz": 2.56}, "Nb1": {"Vzz_1e21_V_per_m2": 7.19, "asymmetry": 0.17, "Vzz_axis": "at 43° to its shortest bond (to O)", "isotope": "93Nb", "quadrupole_coupling_size_MHz": 55.6, "highest_NQR_line_MHz": 9.25}, "Nb2": {"Vzz_1e21_V_per_m2": 5.65, "asymmetry": 0.51, "Vzz_axis": "at 47° to its shortest bond (to O)", "isotope": "93Nb", "quadrupole_coupling_size_MHz": 43.7, "highest_NQR_line_MHz": 7.13}, "Nb3": {"Vzz_1e21_V_per_m2": 7.8, "asymmetry": 0.11, "Vzz_axis": "at 41° to its shortest bond (to O)", "isotope": "93Nb", "quadrupole_coupling_size_MHz": 60.3, "highest_NQR_line_MHz": 10.0}, "V": {"Vzz_1e21_V_per_m2": 4.33, "asymmetry": 0.38, "isotope": "51V", "quadrupole_coupling_size_MHz": 5.44, "highest_NQR_line_MHz": 1.15}, "O1": {"Vzz_1e21_V_per_m2": 3.84, "asymmetry": 0.71, "isotope": "17O", "quadrupole_coupling_size_MHz": 2.38, "highest_NQR_line_MHz": 0.66}, "O2": {"Vzz_1e21_V_per_m2": 1.63, "asymmetry": 0.51, "isotope": "17O", "quadrupole_coupling_size_MHz": 1.01, "highest_NQR_line_MHz": 0.288}, "O3": {"Vzz_1e21_V_per_m2": -2.65, "asymmetry": 0.63, "isotope": "17O", "quadrupole_coupling_size_MHz": 1.64, "highest_NQR_line_MHz": 0.461}, "O4": {"Vzz_1e21_V_per_m2": -3.62, "asymmetry": 0.86, "isotope": "17O", "quadrupole_coupling_size_MHz": 2.24, "highest_NQR_line_MHz": 0.607}, "O5": {"Vzz_1e21_V_per_m2": -3.05, "asymmetry": 0.61, "isotope": "17O", "quadrupole_coupling_size_MHz": 1.89, "highest_NQR_line_MHz": 0.532}, "O6": {"Vzz_1e21_V_per_m2": 2.25, "asymmetry": 0.22, "isotope": "17O", "quadrupole_coupling_size_MHz": 1.39, "highest_NQR_line_MHz": 0.413}, "O7": {"Vzz_1e21_V_per_m2": 1.55, "asymmetry": 0.81, "isotope": "17O", "quadrupole_coupling_size_MHz": 0.962, "highest_NQR_line_MHz": 0.263}, "O8": {"Vzz_1e21_V_per_m2": 3.35, "asymmetry": 0.97, "isotope": "17O", "quadrupole_coupling_size_MHz": 2.08, "highest_NQR_line_MHz": 0.552}, "O9": {"Vzz_1e21_V_per_m2": -2.62, "asymmetry": 0.8, "isotope": "17O", "quadrupole_coupling_size_MHz": 1.62, "highest_NQR_line_MHz": 0.443}, "O10": {"Vzz_1e21_V_per_m2": -2.59, "asymmetry": 0.99, "isotope": "17O", "quadrupole_coupling_size_MHz": 1.6, "highest_NQR_line_MHz": 0.424}, "O11": {"Vzz_1e21_V_per_m2": -3.14, "asymmetry": 0.66, "isotope": "17O", "quadrupole_coupling_size_MHz": 1.94, "highest_NQR_line_MHz": 0.544}, "O12": {"Vzz_1e21_V_per_m2": -2.34, "asymmetry": 0.41, "isotope": "17O", "quadrupole_coupling_size_MHz": 1.45, "highest_NQR_line_MHz": 0.421}}}, "ground_state": {"method": "r²SCAN+U", "program": "dft", "energy_above_hull_meV_per_atom": 8, "magnetic_order": "ferromagnetic", "kind_of_order_is_decided_in_this_method": false}, "notes_on_the_results": {"notes": ["By Löwdin's projections, Nb1's d orbitals hold 3.03 electrons, and dxy + dx²−y² − (dxz + dyz)/2 − dz² is +0.02, with z along the axis of Vzz; Nb2's d orbitals hold 3.04 electrons, and dxy + dx²−y² − (dxz + dyz)/2 − dz² is +0.04, with z along the axis of Vzz; Nb3's d orbitals hold 3.03 electrons, and dxy + dx²−y² − (dxz + dyz)/2 − dz² is +0.02, with z along the axis of Vzz. These counts move charge from anions to cations, so they compare only between sites with like neighbours, and to about 0.03 electron. A positive imbalance makes Vzz more positive, but uneven p orbitals, which aren't counted, often outweigh it.", "Where the asymmetry is near 1, Vzz's sign and axis say little.", "The remaining notes are on the crystal's structure and ground state.", "The magnetic order is undecided, since the lowest states are too close to rank with confidence.", "The gap depends on the order: in r²SCAN+U and on the same k-points, another state, with opposed spins and no net moment, has a gap that is 0.20 eV wider."]}, "run_times": {"this_property": ["r²SCAN+U single point with electric field gradients (36 atoms, 96 k-points, spin-polarised): 1.8 min on 16 vCPUs (AMD EPYC).", "r²SCAN+U single point (36 atoms, 96 k-points, spin-polarised): 1.7 min on 16 vCPUs (AMD EPYC).", "Together these used 56 vCPU-minutes."]}}